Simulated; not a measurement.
{"formula": "Y2MgZn4Al3", "space_group": "P-4m2", "property": "plasma frequency and Fermi velocity", "method": {"name": "r²SCAN", "program": "The DFT code and BoltzTraP2 26.3.1", "known_error": "In our tests on 28 metals, its plasma frequencies missed the measured ones by 13% in the median and were mostly too high, most of all in the magnets Fe and FeSn, at 1.7 and 2.6 times the measured."}, "notes": ["BoltzTraP2 interpolated the bands from 693 irreducible k-points. The sums over the Fermi surface are at 300 K, without spin–orbit coupling. The plasma frequency is Drude's, unscreened. All electrons are taken to have one mean free path λ, which isn't calculated. Correlations that make electrons heavier are left out."], "structure": {"cell": {"a": 4.179, "c": 10.842}, "sites": [["Y", "2g", 0, 0.5, 0.2607], ["Mg", "1a", 0, 0, 0], ["Zn", "1c", 0.5, 0.5, 0.5], ["Zn", "1d", 0, 0, 0.5], ["Zn", "2g", 0, 0.5, 0.8553], ["Al", "1b", 0.5, 0.5, 0], ["Al", "2g", 0, 0.5, 0.6328]], "relaxed_in": "r²SCAN", "starting_structure": "a calculated one from the Alexandria database"}, "values": {"plasma_frequency_eV": 5.05, "rms_fermi_velocity_1e5_m_per_s": 7.64, "resistivity_times_mean_free_path_1e-16_ohm_m2": 15.5, "lowest_plasma_frequency_eV": 4.86, "highest_plasma_frequency_eV": 5.15, "resistivity_times_mean_free_path_along_best_axis_1e-16_ohm_m2": 15.2, "resistivity_times_mean_free_path_along_worst_axis_1e-16_ohm_m2": 16.1}, "ground_state": {"method": "r²SCAN", "program": "dft", "energy_above_hull_meV_per_atom": 40, "magnetic_order": "none"}, "notes_on_the_results": {"notes": ["The plasma frequency is 5.15 eV in the ab plane and 4.86 along c, with a root mean square of 5.05. On their own k-mesh, these sums have 0.32 states per eV and atom at the Fermi level.", "The resistivity times λ is 15.2 × 10⁻¹⁶ Ω m² in the ab plane and 16.1 along c, with a harmonic mean of 15.5."]}, "run_times": {"this_property": ["r²SCAN single point with band energies (10 atoms, 256 k-points, bands at 50 k-points): 19 s on 4 vCPUs (AMD EPYC).", "r²SCAN single point with band energies, 6 runs (10 atoms, 256 k-points): from 9 s (bands at 115 k-points) to 20 s (bands at 693 k-points) on 16 vCPUs (AMD EPYC), summing to 88 s.", "BoltzTraP2, band interpolation and Boltzmann transport, 4 runs (10 atoms): from 6 s (5 bands, 50 irreducible k-points) to 12 s (6 bands, 693 irreducible k-points) on 4 vCPUs (AMD EPYC), summing to 33 s.", "Together these used 27 vCPU-minutes."]}}